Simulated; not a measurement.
{"formula": "MnGaNbO6", "space_group": "P4_2nm", "property": "band gap", "method": {"name": "HSE06, without phonons or spin–orbit coupling", "program": "dft", "known_error": "In our tests on 44 magnetic insulators of 3d metals, HSE06 missed the measured gap, mostly an edge of absorption, by 0.7 eV on average, and was usually too wide."}, "notes": ["Whether the gap is direct is judged in the zone of the magnetic cell, which is twice as large as the crystal's primitive cell and folds its bands.", "The remaining notes are on the crystal's structure and ground state.", "r²SCAN+U can choose the wrong magnetic order, or give one to a crystal that really has none."], "structure": {"cell": {"a": 4.569, "c": 8.895}, "sites": [["Mn", "2a", 0, 0, 0], ["Ga", "2a", 0, 0, 0.3318], ["Nb", "2a", 0, 0, 0.665], ["O", "4c", 0.1907, 0.1907, 0.1615], ["O", "4c", 0.1932, 0.1932, 0.8375], ["O", "4c", 0.2046, 0.2046, 0.5011]], "relaxed_in": "r²SCAN+U (U = 1.7 eV on Mn)", "starting_structure": "a calculated one from the Alexandria database"}, "values": {"band_gap_eV": 2.41, "gap_type": "direct", "least_direct_gap_eV": 2.41, "sizes_of_the_largest_moments_within_atomic_spheres_μB": {"Mn": 2.63}}, "ground_state": {"method": "r²SCAN+U", "program": "dft", "energy_above_hull_meV_per_atom": 33, "band_gap_eV": 1.34, "magnetic_order": "antiferromagnetic"}, "run_times": {"this_property": ["HSE06 single point with band energies (36 atoms, 32 k-points, bands at 1 k-point, spin-polarised): 53 s on 32 vCPUs (AMD EPYC)."]}}